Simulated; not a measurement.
{"formula": "Ba2LaCo2TaO8", "space_group": "P2/m", "property": "relaxed structure and formation energy", "method": {"name": "r²SCAN+U (U = 2.3 eV on Co)", "program": "dft", "known_error": "On oxides and halides with a U in our tests, it missed measured formation enthalpies by 0.03 eV per atom and volumes by 1% on average. Its competing phases and elements may have used any of our builds. Put on one zero, their energies agreed within 0.13 meV per atom in nine of ten, but about one magnetic run in fifty ended in another state."}, "notes": ["A learned potential took the relaxation's first steps, and DFT finished it. No distortion of lower symmetry was looked for, except any that an order of spins or orbitals brings, so the crystal may be unstable against one.", "The values with spin–orbit coupling rest on a further run, with no atom moved and the spins started along c. All the others leave it out.", "The hull is built from a list of measured and predicted phases of these elements, in the same method. Most of those were relaxed by a learned potential and then loosely by DFT, which in a few left the potential's cell as it was.", "The energies of the metals with a U, and of O₂, F₂ and Cl₂, each have a shift that is fitted to measured formation enthalpies.", "A label such as O1 counts that element's sites, in the structure's order.", "Our list of phases has no other structure of this formula, so none was compared.", "Its gap is called direct or indirect in the zone of the magnetic cell, which is twice as large as the crystal's primitive cell and folds its bands.", "In our tests on oxides, the gap in r²SCAN with a U missed measured ones by 0.5 eV on average, and was about as often too wide as too narrow.", "r²SCAN+U can choose the wrong magnetic order, or give one to a crystal that really has none.", "With a U, an order of the d orbitals can distort a crystal far more than it really does."], "caution": "Some of these results are doubtful; see the notes after them.", "values": {"formation_energy_eV_per_atom": -2.828, "energy_above_hull_meV_per_atom": 16, "band_gap_eV": 0.79, "gap_is_direct": false, "least_direct_gap_eV": 1.29, "density_g_per_cm3": 7.26, "volume_Å3_per_atom": 13.73, "magnetic_order": "antiferromagnetic", "kind_of_order_is_decided_in_this_method": true, "net_moment_μB_per_formula_unit": 0.0, "formation_energy_with_spin_orbit_eV_per_atom": -2.826, "band_gap_with_spin_orbit_eV": 0.77, "dimensions_of_bonding": 3, "is_polar": false, "nearest_neighbours_Å": {"Ta–O": 1.95, "Co–O": 2.0, "La–O": 2.53, "Ba–O": 2.84}, "neighbours": {"Ba": "12 O at 2.84 to 3.09 Å [BaO₁₂ cuboctahedron]", "La": "8 O (2 at 2.53 and 6 at 2.55 Å) [LaO₈ cube]", "Co": "5 O at 2.00 to 2.14 Å [CoO₅ square pyramid]", "Ta": "6 O (2 at 1.95, 2 at 2.01 and 2 at 2.02 Å) [TaO₆ octahedron]", "O1 and O2": "2 Ta at 2.01 to 2.02 Å (180° apart) and 4 Ba at 3.04 to 3.09 Å", "O3 and O4": "2 Co at 2.00 to 2.07 Å (164 to 165° apart), 2 La at 2.53 to 2.55 Å and 2 Ba at 2.86 to 2.91 Å", "O5": "1 Ta at 1.95 Å, 1 Co at 2.14 Å (Ta–O–Co 178°) and 4 Ba (2 at 2.84 and 2 at 2.90 Å)"}, "shortest_distances_of_other_pairs_Å": {"Ba–Co": 3.36, "La–Co": 3.37, "Ba–La": 3.61, "Ba–Ta": 3.65, "Co–Co": 3.65}, "lowest_mixture_of_other_formulas": [{"formula": "Ba3CoTa2O9", "space_group": "P-3m1", "share_of_atoms": 0.536, "formation_energy_eV_per_atom": -3.151, "structure_is_from": "the Materials Project"}, {"formula": "BaLa2CoO5", "space_group": "I4/mcm", "share_of_atoms": 0.321, "formation_energy_eV_per_atom": -3.047, "structure_is_from": "our own calculations"}, {"formula": "CoO", "space_group": "P6_3mc", "share_of_atoms": 0.143, "formation_energy_eV_per_atom": -1.233, "structure_is_from": "the Materials Project"}], "energy_above_that_mixture_meV_per_atom": 16}, "structure": {"cell": {"a": 4.033, "b": 4.026, "c": 11.835, "beta": 90.16}, "sites": [["Ba", "2m", 0.0066, 0, 0.3051], ["La", "1a", 0, 0, 0], ["Co", "2n", 0.4935, 0.5, 0.8459], ["Ta", "1h", 0.5, 0.5, 0.5], ["O", "1f", 0, 0.5, 0.5], ["O", "1g", 0.5, 0, 0.5], ["O", "2m", 0.4975, 0, 0.1308], ["O", "2n", 0.0031, 0.5, 0.8679], ["O", "2n", 0.4951, 0.5, 0.3351]], "relaxed_in": "r²SCAN+U (U = 2.3 eV on Co)", "before_relaxation": {"source": "a calculated one from the Open Quantum Materials Database", "space_group": "P4/mmm", "cell": {"a": 4.018, "c": 11.844}, "sites": [["Ba", "2g", 0, 0, 0.3055], ["La", "1a", 0, 0, 0], ["Co", "2h", 0.5, 0.5, 0.1545], ["Ta", "1d", 0.5, 0.5, 0.5], ["O", "2e", 0, 0.5, 0.5], ["O", "2h", 0.5, 0.5, 0.334], ["O", "4i", 0, 0.5, 0.1299]]}}, "notes_on_the_results": {"notes": ["The crystal's structure is within 0.1 Å of space group P4/mmm.", "The crystal's relaxation began in space group P4/mmm with 14 atoms in the primitive cell, and didn't keep that symmetry.", "Through its 12 O, Ba shares faces with 5 Ba, 1 La, 4 Co and 4 Ta, and corners with 8 Ba and 4 La. Through its 8 O, La shares faces with 2 Ba, edges with 4 La and 8 Co, and corners with 8 Ba. Through its 5 O, Co shares faces with 4 Ba, edges with 4 La, and corners with 4 Co (Co–O–Co 164 to 165°) and 1 Ta. Through its 6 O, Ta shares faces with 8 Ba, and corners with 2 Co and 4 Ta (Ta–O–Ta 180°).", "The formation energy is relative to bcc Ba, double hcp La, Co's fitted energy, bcc Ta and O₂'s fitted energy.", "The CoO in the mixture lies 4 meV per atom below its usual form, which is in space group Fm-3m (COD 1533087).", "Occupations of the d shells' natural orbitals, out of 1 for each spin, with U = 2.3 eV on Co: Co, majority 1.00, 0.99 × 3, 0.97 and minority 0.99, 0.98, 0.21, 0.07 × 2.", "The electrons with a U may settle in several states, and this is the lowest that a search found in this cell. The orbitals with a U have less symmetry than the starting structure, and the atoms were free to follow."]}, "run_times": {"relaxation_and_ground_state": ["The learned potential PET-OMat, first guess at the structure, which DFT may not use (14 atoms): 6 s on 4 vCPUs (AMD EPYC).", "r²SCAN+U single point, 8 runs: from 14 s (14 atoms, 50 k-points, spin-polarised) to 31 s (28 atoms, 16 k-points, spin-polarised, light settings) on 4 vCPUs (AMD EPYC), summing to 2.8 min.", "r²SCAN+U single point, 17 runs (spin-polarised, light settings): from 11 s (14 atoms, 128 k-points) to 40 s (28 atoms, 64 k-points) on 16 vCPUs, summing to 6.5 min.", "r²SCAN+U search for the lowest filling of the orbitals, 3 runs (spin-polarised, light settings): from 28 s (28 atoms, 9 k-points) to 5.2 min (14 atoms, 16 k-points) on 4 vCPUs (AMD EPYC), summing to 9.1 min.", "r²SCAN+U relaxation, 6 runs (spin-polarised): from 33 s (14 atoms, 196 k-points, 7 steps) to 86 s (28 atoms, 50 k-points, 10 steps) on 16 vCPUs (AMD EPYC), summing to 4.4 min.", "r²SCAN+U single point with band energies, 3 runs (28 atoms, spin-polarised): from 18 s (36 k-points, bands at 10 k-points) to 71 s (100 k-points, bands at 107 k-points) on 16 vCPUs (AMD EPYC), summing to 2.0 min.", "r²SCAN+U+SOC single point with band energies (28 atoms, 36 k-points, bands at 10 k-points): 77 s on 16 vCPUs (AMD EPYC).", "Together these used 4.6 vCPU-hours."]}}